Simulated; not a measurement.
{"formula": "(H3O)NO3", "space_group": "Pna2_1", "property": "relaxed structure and formation energy", "method": {"name": "r²SCAN+rVV10", "program": "dft", "known_error": "On molecular and organic crystals with hydrogen in our tests, none with a Hubbard U, it put 14 formation energies 0.1 eV per atom below their measured enthalpies, and made volumes 5% too small, on average. Its competing phases and elements may have used any of our builds. Put on one zero, their energies agreed within 0.13 meV per atom in nine of ten, but about one magnetic run in fifty ended in another state."}, "notes": ["A learned potential took the relaxation's first steps, and DFT finished it. No distortion of lower symmetry was looked for, except any that an order of spins or orbitals brings, so the crystal may be unstable against one.", "The hull is built from a list of measured and predicted phases of these elements, in the same method. Most of those were relaxed by a learned potential and then loosely by DFT, which in a few left the potential's cell as it was.", "The formation energy leaves out zero-point energy, which matters with so much hydrogen.", "The cohesive energy is relative to free atoms, and not to free molecules.", "A label such as H1 counts that element's sites, in the structure's order.", "The formation energy is relative to N₂ molecules, H₂ molecules and O₂ molecules.", "The relaxed crystal is itself among the listed phases, one from the Materials Project.", "In a crystal of molecules, the gap in r²SCAN+rVV10 was typically 35 to 45% narrower than by G₀W₀ in our tests."], "caution": "Some of these results are doubtful; see the notes after them.", "values": {"formation_energy_eV_per_atom": -0.743, "energy_above_hull_meV_per_atom": 0, "cohesive_energy_eV_per_atom": 3.64, "band_gap_eV": 4.42, "gap_is_direct": true, "least_direct_gap_eV": 4.42, "density_g_per_cm3": 1.94, "volume_Å3_per_atom": 8.65, "magnetic_order": "none", "dimensions_of_bonding": 0, "is_polar": true, "nearest_neighbours_Å": {"H–O": 1.02, "N–O": 1.25}, "neighbours": {"N": "3 O at 1.25 Å", "H1, H2 and H3": "1 O at 1.02 Å, facing 1 O at 1.55 to 1.57 Å (O–H···O 173 to 177°)", "O1": "3 H at 1.02 Å", "O2, O3 and O4": "1 N at 1.25 Å"}, "lowest_mixture_of_other_formulas": [{"formula": "(H3O)NO3·H2O", "space_group": "P2_1/c", "share_of_atoms": 0.688, "formation_energy_eV_per_atom": -0.833, "structure_is_from": "the Materials Project"}, {"formula": "HNO3", "space_group": "P2_1/c", "share_of_atoms": 0.312, "formation_energy_eV_per_atom": -0.506, "structure_is_from": "the Materials Project"}], "energy_above_that_mixture_meV_per_atom": -13}, "measured": ["Measured: density 1.764 g/cm³ (solid, 194 K).", "Measured: density 1.816 g/cm³ (orthorhombic, single crystal, 85 K, measured density).", "Measured: volume 9.20 Å³/atom (diffraction)."], "structure": {"cell": {"a": 6.065, "b": 8.47, "c": 5.391}, "sites": [["N", "4a", 0.201, 0.0927, 0], ["H", "4a", 0.0823, 0.2468, 0.3237], ["H", "4a", 0.1109, 0.3621, 0.5716], ["H", "4a", 0.1182, 0.1695, 0.6063], ["O", "4a", 0.0473, 0.2585, 0.5076], ["O", "4a", 0.1081, 0.222, 0.04], ["O", "4a", 0.2141, 0.04, 0.7832], ["O", "4a", 0.2188, 0.5156, 0.6766]], "relaxed_in": "r²SCAN+rVV10", "before_relaxation": {"source": "a calculated one from the Materials Project", "space_group": "Pna2_1", "cell": {"a": 6.176, "b": 8.609, "c": 5.431}, "sites": [["N", "4a", 0.2022, 0.0957, 0], ["H", "4a", 0.0929, 0.2496, 0.3245], ["H", "4a", 0.1206, 0.3646, 0.5711], ["H", "4a", 0.1244, 0.1736, 0.6079], ["O", "4a", 0.06, 0.2621, 0.5073], ["O", "4a", 0.1158, 0.2253, 0.0428], ["O", "4a", 0.2118, 0.0448, 0.7826], ["O", "4a", 0.2204, 0.5168, 0.6745]]}}, "notes_on_the_results": {"notes": ["The strongest bonds, judged by their lengths, form separate NO₃ and H₃O groups, and the shortest contact between those is H–O at 1.55 Å. Between atoms other than H it is O–O at 2.57 Å.", "Learned potentials relaxed some other structures of this formula and put them higher, and DFT didn't calculate them, so one may still be lower.", "No moments survive from a start with parallel spins.", "The band gap is direct, at Γ. The valence bands are as high at the zone-boundary point k = (0, 0.5, 0), to within 0.01 eV. Here k is in the reciprocal axes of the conventional cell."]}, "run_times": {"relaxation_and_ground_state": ["The learned potential PET-MAD, first guess at the structure, which DFT may not use (32 atoms): 13 s on 4 vCPUs (AMD EPYC).", "r²SCAN+rVV10 single point (32 atoms, 36 k-points, spin-polarised): 8 s on 16 vCPUs (AMD EPYC).", "r²SCAN+rVV10 relaxation, 2 runs (32 atoms): 13 s (144 k-points, 2 steps) and 17 s (36 k-points, 9 steps) on 16 vCPUs (AMD EPYC).", "r²SCAN+rVV10 single point with band energies, 2 runs (32 atoms, 36 k-points): 7 s (bands at 9 k-points) and 12 s (bands at 72 k-points) on 16 vCPUs (AMD EPYC).", "Together these used 16 vCPU-minutes."]}}